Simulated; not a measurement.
{"title": "SiCl₄(g) → SiCl₃* + Cl*, at whichever two nearby dimer atoms give the lowest path (bare Ge and bare Ge) on Ge(001)-2×1", "sort": "dissociative adsorption", "process": "epitaxy on Ge from the vapour, or its doping, pretreatment or contamination", "equation": "SiCl₄(g) → SiCl₃* + Cl*", "surface": "Ge(001)-2×1: rows of dimers, eight to a cell. It is clean. The site is whichever two nearby dimer atoms give the lowest path (Ge and Ge), which are bare. In the equation, * marks a group on the surface.", "molecules": ["silicon tetrachloride"], "series": [{"series": "dissociative adsorption, as the reaction changes (crystal: Ge; face: (001)-2×1; cover of the other sites: none; at whichever two nearby dimer atoms give the lowest path (bare Ge and bare Ge))", "what_changes": "the reaction", "here": "SiCl₄(g) → SiCl₃* + Cl*"}, {"series": "dissociative adsorption, as the crystal changes (reaction: SiCl₄(g) → SiCl₃* + Cl*; face: (001)-2×1; cover of the other sites: none; site: whichever two nearby dimer atoms give the lowest path)", "what_changes": "the crystal", "here": "Ge, at whichever two nearby dimer atoms give the lowest path (bare Ge and bare Ge)"}], "method": {"slab": "The slab has 7 atomic layers, and was built at the bulk's r²SCAN+rVV10 lattice constants. Its lowest two layers are held, as is the underside's ending of H. The top's reconstruction and cover were chosen, and weren't tested against others. For this record DFT relaxed all but the 64 held atoms of the slab's 144 (Ge₁₁₂H₃₂), in a periodic cell of 16.00 by 16.00 Å at 90° (2.56 nm²) that is 27.5 Å high.", "dft": "Plane-wave PAW DFT in our DFT code, with a cutoff of 510 eV (around which the plane waves fade out), the single k-point (0.25, 0.25), Gaussian smearing of 0.02 eV and a dipole correction. Each gas is one molecule in a box, at the same cutoff. Structures were converged on r²SCAN+rVV10's own forces, to 0.03 eV/Å unless a doubt says otherwise, by our optimiser, in which a learned potential only chooses the next point. Each energy is then a single point with a search for lower electronic states, magnetic ones included. The values in HSE06-D3(BJ), rev-vdW-DF2 and RPBE are such single points on r²SCAN+rVV10's structures, and not those methods' own minima or saddles. RPBE has no dispersion term, so can put a state that dispersion binds, as it does a large adsorbed molecule, far too high.", "search": "Paths were searched with the potential PET-MAD (PET-MAD-S 1.6, learned from r²SCAN without spin), with D3(BJ) added. From 10 choices of reacting atoms it relaxed 112 poses with the bonds half made, tried to climb from 21 of them to saddles, and drove the bonds from 10 other starts, and found 6 paths, repeats included. The choices were of these sorts: the two halves go to the two atoms of one dimer; the two halves go to neighbouring atoms of two dimers in one row; the two halves go to facing atoms of two dimer rows; the two halves go to opposite ends of two neighbouring dimers. 3 of the lowest paths were then tried in DFT. The record gives one that runs downhill from the gas if there is one, and otherwise the lowest, preferring those without side reactions. Each saddle has a negative curvature in DFT, and was followed down on both sides. A lower path, or another reaction altogether, may exist. Any barrier between the gas and the path's start wasn't searched for in DFT.", "zero_point_terms": "They are harmonic, from the vibrations of 12 atoms at and around the reacting bonds, with all the others held. Each is for r²SCAN+rVV10's own states, and needn't suit a method whose value is between others.", "warnings": "The optimiser's points go through the program's interface for dynamics, which can warn of a trajectory's energy whenever the search jumps to an unrelated structure. A real change of electronic state at a given structure shows against its single point, and is then listed as a doubt."}, "known_errors": ["This sort of step missed our check against measurements. Against 3 measured activation energies of hydrides' and HCl's sticking on Si(001) and Ge(001), with zero-point terms added and the lowest of our mechanisms for each, r²SCAN+rVV10 was off by 0.33 eV on average (98% of their mean size), and too low in each. On the same structures the error was 0.26 eV (77%) in HSE06-D3(BJ), 0.21 eV (62%) in rev-vdW-DF2, 0.19 eV (57%) in RPBE. An apparent activation energy of sticking is only a rough measure of the saddle's energy from the gas.", "In 94 random steps of this kind, a second search with two to four times the tries found a path more than 0.1 eV lower, or one with no barrier, in 6, where barriers averaged 1.0 eV. Six slower ones hadn't ended, and neither search can find a mechanism that wasn't among its routes.", "On our structures, mostly of non-metals, VASP's single points repeated 133 of r²SCAN+rVV10's barriers to 0.008 eV on average (1% of their mean size), and 159 reaction energies to 0.012 eV (1%). A finer k-mesh moved such values by under 0.01 eV on average (under 1%), and by 0.17 eV at most.", "Energies are electronic ones, extrapolated to no smearing, with no zero-point, thermal or entropy terms and no spin–orbit coupling. They hold for this slab and coverage, and the slab's size wasn't varied for this case."], "doubts": ["Some of these results are doubtful; see the notes after them."], "reacting_bonds": {"site_and_mechanism": "the two halves go to neighbouring atoms of two dimers in one row", "bonds_to_form": ["Si145–Ge15", "Cl146–Ge11"], "bonds_to_break": ["Si145–Cl146"]}, "outcome": "Two saddles were found on the path.", "values": [{"quantity": "barrier", "definition": "The energy of saddle 2 less that of the adsorbed complex. It's the path's largest rise from a minimum to a later saddle. The path itself starts 0.11 eV above the latter, and no barrier between those two was calculated.", "eV": {"r²SCAN+rVV10": 0.41, "HSE06-D3(BJ)": 0.41, "rev-vdW-DF2": 0.39, "RPBE": 0.61}, "agreement": "The slab's 3 methods with dispersion span 0.02 eV, or 5% of r²SCAN+rVV10's value.", "zero_point_term_to_add_eV": {"r²SCAN+rVV10": -0.02}}, {"quantity": "saddle's energy from the gas", "definition": "The energy of saddle 2 less that of the reactants apart. It's negative where the saddle lies below the gas's level.", "eV": {"r²SCAN+rVV10": -0.02, "HSE06-D3(BJ)": -0.21, "rev-vdW-DF2": 0.0, "RPBE": 0.89}, "agreement": "The slab's 3 methods with dispersion span 0.21 eV.", "zero_point_term_to_add_eV": {"r²SCAN+rVV10": -0.01}}, {"quantity": "reverse barrier", "definition": "The energy of saddle 2 less that of the path's end. It's the largest such rise on the way back from the path's end.", "eV": {"r²SCAN+rVV10": 1.52, "HSE06-D3(BJ)": 1.54, "rev-vdW-DF2": 1.32, "RPBE": 1.47}, "agreement": "The slab's 3 methods with dispersion span 0.22 eV, or 14% of r²SCAN+rVV10's value.", "zero_point_term_to_add_eV": {"r²SCAN+rVV10": -0.02}}, {"quantity": "largest rise", "definition": "Each method's own largest rise from one state to a later one, between the reactants and the products, among the states that it calculated. In r²SCAN+rVV10 it's from the adsorbed complex to saddle 2.", "eV": {"r²SCAN+rVV10": 0.41, "HSE06-D3(BJ)": 0.41, "rev-vdW-DF2": 0.39, "RPBE": 0.89}, "agreement": "The slab's 3 methods with dispersion span 0.02 eV, or 5% of r²SCAN+rVV10's value.", "zero_point_term_to_add_eV": {"r²SCAN+rVV10": -0.02}}, {"quantity": "adsorption energy", "definition": "The energy of the adsorbed complex less that of the reactants apart. It's negative where the gas binds, before it reacts. Only places near the reacting sites were searched.", "eV": {"r²SCAN+rVV10": -0.43, "HSE06-D3(BJ)": -0.62, "rev-vdW-DF2": -0.39, "RPBE": 0.29}, "agreement": "The slab's 3 methods with dispersion agree on the sign, and span 0.23 eV, or 53% of r²SCAN+rVV10's value. RPBE, without dispersion, has the opposite sign to r²SCAN+rVV10.", "zero_point_term_to_add_eV": {"r²SCAN+rVV10": 0.01}}, {"quantity": "reaction energy", "definition": "The energy of the path's end less that of the reactants apart. It's negative where the step releases energy. The product is the minimum in which this path ends, and may not be the lowest.", "eV": {"r²SCAN+rVV10": -1.53, "HSE06-D3(BJ)": -1.75, "rev-vdW-DF2": -1.32, "RPBE": -0.57}, "agreement": "The slab's 3 methods with dispersion agree on the sign, and span 0.43 eV, or 28% of r²SCAN+rVV10's value. RPBE, without dispersion, has the same sign as r²SCAN+rVV10.", "zero_point_term_to_add_eV": {"r²SCAN+rVV10": 0.01}}, {"quantity": "reaction energy to the lowest product found", "definition": "The same equation's energy, to the lowest product of a separate search over sites and conformers, which a learned potential proposed and DFT relaxed. No path to that product was calculated. This case's series take this value. Its route or site, before it relaxed: the two halves go to the two atoms of one dimer. In it Ge11 is bonded to Cl146, Ge27, Ge23 and Ge12; Ge12 is bonded to Si145, Ge28, Ge24 and Ge11; Si145 is bonded to Cl148, Cl149, Cl147 and Ge12; Cl146 is bonded to Ge11.", "eV": {"r²SCAN+rVV10": -1.74, "HSE06-D3(BJ)": -1.99, "rev-vdW-DF2": -1.49, "RPBE": -0.74}, "agreement": "The slab's 3 methods with dispersion agree on the sign, and span 0.50 eV, or 29% of r²SCAN+rVV10's value. RPBE, without dispersion, has the same sign as r²SCAN+rVV10."}], "rate_constants": {"about": "log₁₀ of rates in s⁻¹ over one saddle at one site, by harmonic transition-state theory. Each takes its method's energies, and r²SCAN+rVV10's quantum vibrations of the atoms that the zero-point terms cover, with those under 50 cm⁻¹ raised to that. The spread is that of the methods with dispersion. It isn't the whole error, since tunnelling, other paths, anharmonic motion and the other atoms' entropy are left out. None is given where a barrier is too low for the theory, or from a molecule that the method binds by under 3kT. They haven't been checked against measurements, and aren't rates of growth or etching.", "tables": [{"of": "From the gas over saddle 2. It's for a free site and an ideal gas at 1 Torr, and holds while adsorbed molecules mostly desorb again. None is given where they would mostly fill the site.", "rates": [{"celsius": 300, "log10_per_second": {"r²SCAN+rVV10": 1.1, "HSE06-D3(BJ)": 2.7, "rev-vdW-DF2": 0.9, "RPBE": -6.9}, "spread_in_decades": 1.8}, {"celsius": 400, "log10_per_second": {"r²SCAN+rVV10": 1.2, "HSE06-D3(BJ)": 2.6, "rev-vdW-DF2": 1.0, "RPBE": -5.7}, "spread_in_decades": 1.6}, {"celsius": 500, "log10_per_second": {"r²SCAN+rVV10": 1.3, "HSE06-D3(BJ)": 2.5, "rev-vdW-DF2": 1.1, "RPBE": -4.7}, "spread_in_decades": 1.4}]}, {"of": "From the adsorbed complex over saddle 2. The molecule can desorb instead, so this doesn't rank gases by how readily they react.", "rates": [{"celsius": 300, "log10_per_second": {"r²SCAN+rVV10": 8.5, "HSE06-D3(BJ)": 8.5, "rev-vdW-DF2": 8.7, "RPBE": null}, "spread_in_decades": 0.2}, {"celsius": 400, "log10_per_second": {"r²SCAN+rVV10": 9.0, "HSE06-D3(BJ)": 9.0, "rev-vdW-DF2": 9.2, "RPBE": null}, "spread_in_decades": 0.2}, {"celsius": 500, "log10_per_second": {"r²SCAN+rVV10": 9.4, "HSE06-D3(BJ)": 9.4, "rev-vdW-DF2": 9.6, "RPBE": null}, "spread_in_decades": 0.2}]}, {"of": "Backwards from the path's end over saddle 2.", "rates": [{"celsius": 300, "log10_per_second": {"r²SCAN+rVV10": -0.7, "HSE06-D3(BJ)": -1.0, "rev-vdW-DF2": 1.0, "RPBE": -0.3}, "spread_in_decades": 2.0}, {"celsius": 400, "log10_per_second": {"r²SCAN+rVV10": 1.3, "HSE06-D3(BJ)": 1.1, "rev-vdW-DF2": 2.7, "RPBE": 1.6}, "spread_in_decades": 1.6}, {"celsius": 500, "log10_per_second": {"r²SCAN+rVV10": 2.7, "HSE06-D3(BJ)": 2.5, "rev-vdW-DF2": 4.0, "RPBE": 3.1}, "spread_in_decades": 1.5}]}]}, "states": {"about": "All of these are r²SCAN+rVV10's, unless a key names another method. An atom's number is its place in the cell, and a bonded neighbour is any atom within about 1.3 times the sum of the covalent radii, which at a saddle can be a mere contact. Energies count from the surface before the step, with any arriving gas far away. An imaginary wavenumber is from DFT's curvature along a direction that the optimiser's model gave, so its size is a lower limit. Bader's charges are left out where their basins were doubtful, and on a slab with covalent bonds between like atoms, where their signs can mislead. Löwdin's are on another scale, and are too positive by the electrons that their orbitals miss, as their mean shows. A slab's gap and edges are those of the whole thin slab at its k-points, surface states and underside included, so they aren't the material's own. Those points omit Γ, so they can overstate even the slab's gap, and serve only to compare states. Where a molecule has no bound empty level, its LUMO is a state of its box. The dipole is the whole cell's, and is positive where its positive end is on top.", "in_order": [{"state": "the surface before the step", "is": "a minimum", "bonded_neighbours_Å": {"Ge11": "Ge27 2.44, Ge23 2.44, Ge12 2.53", "Ge15": "Ge27 2.53, Ge16 2.53, Ge31 2.53"}, "loewdin_charges_e": {"Ge11": 0.2, "Ge15": -0.09, "mean of all atoms": 0.03}, "gap_eV": {"r²SCAN+rVV10": 0.72, "HSE06-D3(BJ)": 1.07}, "band_edges_from_the_vacuum_eV": {"r²SCAN+rVV10": {"highest_filled": -5.14, "lowest_empty": -4.41}, "HSE06-D3(BJ)": {"highest_filled": -5.23, "lowest_empty": -4.15}}, "dipole_e_Å": -0.1}, {"state": "the arriving gas", "is": "a molecule of SiCl₄", "lengths_Å": {"Si145–Cl146": 2.02}, "bonded_neighbours_Å": {"Si145": "Cl146 2.02, Cl147 2.02, Cl148 2.02, Cl149 2.02", "Cl146": "Si145 2.02"}, "loewdin_charges_e": {"Si145": 1.19, "Cl146": -0.2, "mean of all atoms": 0.08}, "homo_lumo_gap_eV": {"r²SCAN+rVV10": 7.08, "HSE06-D3(BJ)": 7.89}}, {"state": "the adsorbed complex", "is": "a minimum off the path, the lowest that was found with the gas whole, which may lie at another site", "energy_eV": -0.43, "lengths_Å": {"Si145–Cl146": 2.04, "Cl146–Ge11": 3.24, "Cl149–Ge7": 3.75}, "bonded_neighbours_Å": {"Ge7": "Ge8 2.52, Ge19 2.53, Ge23 2.53", "Ge11": "Ge23 2.44, Ge27 2.45, Ge12 2.54", "Si145": "Cl148 2.02, Cl147 2.02, Cl149 2.02, Cl146 2.04", "Cl146": "Si145 2.04", "Cl149": "Si145 2.02"}, "loewdin_charges_e": {"Ge7": -0.1, "Ge11": 0.2, "Si145": 1.17, "Cl146": -0.17, "Cl149": -0.18, "mean of all atoms": 0.03}, "gap_eV": {"r²SCAN+rVV10": 0.73, "HSE06-D3(BJ)": 1.08}, "dipole_e_Å": 0.06}, {"state": "the path's start", "is": "a minimum", "energy_eV": -0.32, "lengths_Å": {"Si145–Ge15": 4.02, "Cl146–Ge11": 5.08, "Si145–Cl146": 2.02}}, {"state": "saddle 1", "is": "a saddle", "energy_eV": -0.03, "lengths_Å": {"Si145–Ge15": 2.85, "Cl146–Ge11": 4.07, "Si145–Cl146": 2.06}, "angles_deg": {"Cl146–Si145–Ge15": 82, "Si145–Cl146–Ge11": 118}, "imaginary_wavenumber_per_cm": 63, "bonded_neighbours_Å": {"Ge11": "Ge27 2.43, Ge23 2.44, Ge12 2.54", "Ge15": "Ge27 2.49, Ge31 2.49, Ge16 2.51, Si145 2.85", "Si145": "Cl146 2.06, Cl147 2.06, Cl149 2.07, Cl148 2.08, Ge15 2.85", "Cl146": "Si145 2.06"}, "loewdin_charges_e": {"Ge11": 0.21, "Ge15": -0.08, "Si145": 1.08, "Cl146": -0.21, "mean of all atoms": 0.03}, "gap_eV": {"r²SCAN+rVV10": 0.73, "HSE06-D3(BJ)": 1.08}, "dipole_e_Å": -0.54}, {"state": "intermediate 1", "is": "a minimum", "energy_eV": -0.08, "lengths_Å": {"Si145–Ge15": 2.51, "Cl146–Ge11": 3.79, "Si145–Cl146": 2.12}}, {"state": "saddle 2", "is": "a saddle", "energy_eV": -0.02, "lengths_Å": {"Si145–Ge15": 2.49, "Cl146–Ge11": 2.85, "Si145–Cl146": 2.22}, "angles_deg": {"Cl146–Si145–Ge15": 89, "Si145–Cl146–Ge11": 124}, "imaginary_wavenumber_per_cm": 52, "bonded_neighbours_Å": {"Ge11": "Ge27 2.44, Ge23 2.48, Ge12 2.56", "Ge15": "Ge27 2.44, Ge31 2.47, Ge16 2.51, Si145 2.49", "Si145": "Cl149 2.10, Cl147 2.11, Cl148 2.15, Cl146 2.22, Ge15 2.49", "Cl146": "Si145 2.22"}, "loewdin_charges_e": {"Ge11": 0.23, "Ge15": 0.0, "Si145": 0.97, "Cl146": -0.22, "mean of all atoms": 0.03}, "gap_eV": {"r²SCAN+rVV10": 0.76, "HSE06-D3(BJ)": 1.12}, "dipole_e_Å": -0.74}, {"state": "the path's end", "is": "a minimum", "energy_eV": -1.53, "lengths_Å": {"Si145–Ge15": 2.36, "Cl146–Ge11": 2.21, "Si145–Cl146": 4.28}, "bonded_neighbours_Å": {"Ge11": "Cl146 2.21, Ge27 2.46, Ge23 2.47, Ge12 2.59", "Ge15": "Si145 2.36, Ge31 2.45, Ge27 2.45, Ge16 2.50", "Si145": "Cl149 2.04, Cl148 2.05, Cl147 2.06, Ge15 2.36", "Cl146": "Ge11 2.21"}, "loewdin_charges_e": {"Ge11": 0.28, "Ge15": -0.06, "Si145": 0.95, "Cl146": -0.28, "mean of all atoms": 0.03}, "gap_eV": {"r²SCAN+rVV10": 0.73, "HSE06-D3(BJ)": 1.07}, "dipole_e_Å": -0.43}]}, "structures": {"about": "Positions in Å of the reacting groups and the atoms that hold them, with the vacuum along +z. The slab is periodic in its plane, so two bonded atoms may be printed a cell apart. The minima and saddles are r²SCAN+rVV10's.", "the path's start": "Ge11 8.98 8.00 14.92; Ge12 11.38 8.00 15.74; Ge15 8.66 12.00 15.73; Ge16 11.04 12.00 14.90; Ge23 8.09 5.87 14.13; Ge27 8.09 10.13 14.14; Ge31 8.09 13.87 14.13; Si145 6.34 12.10 19.00; Cl146 7.45 10.42 19.12; Cl147 7.52 13.74 19.08; Cl148 5.31 12.10 17.25; Cl149 5.02 12.14 20.53", "saddle 1": "Ge11 8.98 7.99 14.94; Ge12 11.38 8.00 15.76; Ge15 8.68 12.00 15.57; Ge16 11.10 12.00 14.89; Ge23 8.08 5.87 14.14; Ge27 8.07 10.09 14.10; Ge31 8.07 13.91 14.10; Si145 7.50 12.01 18.16; Cl146 8.54 10.24 18.31; Cl147 8.56 13.78 18.30; Cl148 5.81 12.02 16.95; Cl149 6.57 12.02 20.01", "saddle 2": "Ge11 8.97 8.05 15.05; Ge12 11.42 8.02 15.77; Ge15 8.68 11.90 15.39; Ge16 11.14 11.98 14.91; Ge23 8.07 5.90 14.21; Ge27 8.09 10.03 13.93; Ge31 8.05 13.92 14.12; Si145 7.69 11.49 17.63; Cl146 8.36 9.37 17.49; Cl147 8.97 12.96 18.42; Cl148 5.85 12.06 16.67; Cl149 6.75 11.05 19.45", "the path's end": "Ge11 8.83 7.96 15.32; Ge12 11.37 7.99 15.81; Ge15 8.73 12.01 15.22; Ge16 11.21 11.99 14.90; Ge23 8.11 5.92 14.13; Ge27 8.07 9.95 14.07; Ge31 8.07 14.02 13.99; Si145 7.99 12.29 17.44; Cl146 7.77 8.02 17.25; Cl147 8.08 14.28 17.96; Cl148 6.03 11.72 17.56; Cl149 9.09 11.25 18.81"}, "notes_on_the_results": {"doubts": ["Another proposed path, which might be lower, came to nothing in DFT. It reacted in another way first."]}, "run_times": ["relaxations with the learned potential PET-MAD and D3(BJ) (144 atoms): 27 s on 8 vCPUs (AMD EPYC).", "r²SCAN+rVV10 relaxation in our DFT code, with the learned potential PET-MAD choosing the steps, 11 runs (144 to 151 atoms): 70 to 1,050 s each on 16 vCPUs (AMD EPYC, Intel Xeon).", "r²SCAN+rVV10 single point in our DFT code, with a search for lower electronic states, 14 runs (144 to 149 atoms): 153 to 770 s each on 16 vCPUs (AMD EPYC, Intel Xeon).", "search for the step's paths with the learned potential PET-MAD and D3(BJ) (149 atoms): 5,156 s on 16 vCPUs (AMD EPYC).", "r²SCAN+rVV10 relaxation of a molecule in our DFT code, with the learned potential PET-MAD choosing the steps (5 atoms): 13 s on 8 vCPUs (AMD EPYC).", "r²SCAN+rVV10 single point of a molecule in our DFT code, with a search for lower electronic states (5 atoms): 20 s on 8 vCPUs (AMD EPYC).", "r²SCAN+rVV10 search for saddles and their ends in our DFT code, with the learned potential PET-MAD choosing the steps (149 atoms): 14,196 s on 16 vCPUs (AMD EPYC).", "rev-vdW-DF2 single point of a molecule in our DFT code, with a search for lower electronic states (5 atoms): 12 s on 8 vCPUs (AMD EPYC).", "RPBE single point of a molecule in our DFT code, with a search for lower electronic states (5 atoms): 16 s on 8 vCPUs (Intel Xeon).", "HSE06-D3(BJ) single point of a molecule in our DFT code, with a search for lower electronic states (5 atoms): 14 s on 8 vCPUs (AMD EPYC).", "rev-vdW-DF2 single point in our DFT code, with a search for lower electronic states, 2 runs (144 to 149 atoms): 159 to 241 s each on 16 vCPUs (AMD EPYC).", "RPBE single point in our DFT code, with a search for lower electronic states, 2 runs (144 to 149 atoms): 130 to 223 s each on 16 vCPUs (AMD EPYC).", "HSE06-D3(BJ) single point in our DFT code, with a search for lower electronic states (144 atoms): 44 s on one H200.", "rev-vdW-DF2 single points on 4 structures in our DFT code, with a search for lower electronic states (149 atoms): 639 s on 16 vCPUs (AMD EPYC).", "RPBE single points on 4 structures in our DFT code, with a search for lower electronic states (149 atoms): 1,020 s on 16 vCPUs (AMD EPYC).", "HSE06-D3(BJ) single points on 4 structures in our DFT code, with a search for lower electronic states (149 atoms): 164 s on one H100.", "r²SCAN+rVV10 force constants by finite differences in our DFT code, 5 runs (144 to 149 atoms): 954 to 4,262 s each on 16 vCPUs (AMD EPYC, AMD EPYC 9755, Intel Xeon).", "r²SCAN+rVV10 force constants by finite differences in our DFT code (5 atoms): 76 s on 8 vCPUs (AMD EPYC).", "search for the lowest product with the learned potential PET-MAD and D3(BJ) (149 atoms): 409 s on 16 vCPUs (AMD EPYC).", "HSE06-D3(BJ) single point in our DFT code, with a search for lower electronic states (149 atoms): 48 s on one H100."]}